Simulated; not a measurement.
{"material": "amorphous SiO₂/largely crystalline HfO₂ with an oxide layer of 50% Sn and 50% Sr", "family": "dipole layers between amorphous silica and largely crystalline hafnia", "design": {"dopant": "Sr", "codopant": "Sn", "share": 50}, "added_cations_1e14_per_cm2": {"Sn": 3.63, "Sr": 3.63}, "method": "Learned potentials made this structure. NEP89 quenched the two films, and PET-MAD relaxed them, and then, with every mass set to 25 u, melted the middle of the stack at 5000 K, held it at 3200 K for 4.5 ps, cooled it to 1400 K in 9 ps and then to 100 K, and relaxed it. r²SCAN at 500 eV (PAW, Γ point, dipole correction) then relaxed it for up to 12 steps, towards 0.12 eV/Å. Atoms tagged 0 stayed where the potentials put them, and those tagged 2 moved as one body. The undoped stacks' and crystalline oxides' values were calculated beforehand in the DFT code, with the same PAW files. A threshold shift is the vacuum step of a blank, which is the same stack with a layer of HfO₂, less this stack's.", "check_against_measurements": "This method missed its check: for six elements, differences between mean shifts were 0.32 V off, where 0.25 was allowed and predicting no change gives 0.44. That supports a large change's direction, and not its size. The other quantities are unchecked. No measured shift was compared for Sn. Measured with Sr alone, in other stacks: the most negative of five caps of unknown dose (Kirsch et al., Applied Physics Letters, 2008), whose shifts were 0.25 to 0.6 V in size (Sivasubramani et al., VLSI Symposium 2007).", "limits": "There is no silicon channel, gate metal or fixed charge, and the layer was put at the interface by hand. The potentials have no explicit long-range electrostatics. PET-MAD's energies favour large dipoles more than r²SCAN's do, so it probably exaggerates differences between layers. The slab's free faces can set its gap. The melt's height is fixed by an assumed volume for each oxide, which the added thickness mostly repeats.", "note": "This is one small glass. Its step scatters from glass to glass by 0.6 to 1.2 V, depending on the layer, so only the mean of many is a prediction. A state's shares are as the DFT code divides it among the atoms, and another division would give other shares.", "zero_of_the_shifts": "The blank only adds HfO₂ to HfO₂, which should shift nothing, yet its vacuum step lies 0.26 ± 0.05 V from that of the stack with no layer, for an unknown cause. So the zero of these shifts is unsure by about that much, and those from the blank were mostly more negative than the measured ones.", "threshold_shift_of_all_cells_V": {"mean": -0.624, "standard_error": 0.077, "cells": 123, "mean_from_the_stack_with_no_layer": -0.378}, "r2SCAN": {"vacuum_step_hafnia_less_silica_eV": -2.192, "slab_gap_eV": 2.013, "highest_filled_state_shares": {"O": 0.94, "Si": 0.05, "Hf": 0.0, "Sn": 0.0, "Sr": 0.01}, "lowest_empty_state_shares": {"O": 0.58, "Si": 0.03, "Hf": 0.02, "Sn": 0.35, "Sr": 0.03}, "threshold_shift_V": 0.532, "largest_force_left_eV_per_angstrom": 1.178, "dopants": {"Sn": {"effective_coordination_number": 4.39, "oxygen_bond_angstrom": 2.003, "share_of_its_oxygens_on_Si": 0.29, "share_of_its_oxygens_on_Hf": 0.5}, "Sr": {"effective_coordination_number": 4.98, "oxygen_bond_angstrom": 2.52, "share_of_its_oxygens_on_Si": 0.53, "share_of_its_oxygens_on_Hf": 0.37}}, "Si_O_Si_bridges": 43, "oxygens_on_one_Si": 10, "O_O_bonds": 0}, "structure_from_the_learned_potentials": {"cell_angstrom": [10.5, 10.5, 29.0], "elements": "O O O O O O Si O O O O Si O Si O O O O O O Si Si O O O Si O O Si Si O O Si O O O Si Si O O O Si O Si O Si O O O O O Si Si Si O O Si Si O Si O Si O Si O O O Si O O O Si O Hf Hf O O Hf O Hf Hf O O Hf O O Hf O O O O O Hf Hf Hf O O O O O O Hf O Hf O O O Hf O Hf O Hf Hf Hf O O Hf O O O O O O Hf O O O O O O O O Hf O O O Hf Hf O O Hf Hf O O O O O O Sn O Sr O O O O Sr Sn Sn O Sr O Sr Sn O", "tags": "01110010100100101010101110010100001011001011010001100111001001001101110112221122112222222111111122212222122211122111112121111222112112212122211111111111111111111111", "positions_angstrom": [[5.513, 0.102, 5.481], [9.751, 0.664, 9.838], [9.846, 8.842, 11.301], [6.243, 7.052, 10.154], [1.048, 9.253, 6.245], [4.401, 6.578, 8.369], [4.35, 3.336, 9.642], [0.268, 1.223, 5.44], [4.225, 4.022, 13.456], [9.171, 1.807, 7.426], [7.974, 6.078, 5.312], [4.634, 0.336, 16.466], [6.774, 4.021, 6.29], [9.333, 6.546, 8.054], [5.847, 0.802, 12.714], [2.059, 8.61, 8.558], [6.283, 8.823, 12.135], [5.366, 3.629, 8.372], [9.398, 6.726, 9.684], [2.837, 3.448, 8.932], [5.075, 7.719, 9.268], [8.251, 4.642, 6.09], [4.383, 4.639, 10.728], [8.043, 6.924, 11.991], [8.227, 0.202, 11.92], [6.03, 10.327, 8.495], [4.247, 4.987, 6.327], [6.412, 0.03, 10.061], [10.263, 1.562, 8.578], [2.454, 8.855, 10.087], [8.074, 7.434, 7.499], [4.642, 2.486, 6.073], [9.298, 1.867, 5.806], [9.106, 3.44, 5.368], [0.149, 0.777, 12.414], [2.879, 0.58, 5.98], [6.649, 10.385, 11.688], [1.504, 6.159, 11.395], [4.71, 0.629, 7.954], [7.489, 8.835, 5.385], [1.529, 2.764, 11.316], [4.408, 0.924, 6.364], [1.818, 7.569, 10.818], [0.657, 2.323, 12.611], [7.22, 0.104, 7.442], [4.225, 5.174, 12.224], [5.75, 8.758, 8.258], [9.016, 5.047, 7.48], [2.831, 7.26, 6.424], [2.672, 5.721, 12.46], [1.982, 10.207, 10.692], [1.318, 0.357, 6.36], [1.547, 7.996, 7.151], [1.514, 3.543, 9.853], [0.048, 6.438, 12.145], [1.272, 5.087, 10.243], [7.268, 7.373, 6.065], [4.265, 6.544, 6.747], [8.449, 7.106, 15.637], [5.257, 3.793, 6.759], [1.049, 0.831, 7.897], [6.471, 7.268, 11.729], [5.643, 7.14, 6.105], [7.098, 10.354, 5.83], [4.507, 2.071, 10.537], [4.073, 8.558, 10.223], [0.276, 7.023, 7.433], [9.702, 10.475, 11.298], [5.422, 6.25, 12.473], [0.201, 3.021, 9.106], [8.124, 0.929, 5.168], [9.426, 7.264, 11.213], [5.709, 4.723, 20.13], [0.483, 1.855, 23.401], [0.484, 7.11, 23.4], [5.736, 3.008, 23.823], [1.801, 2.309, 13.815], [5.701, 3.4, 17.8], [9.237, 8.26, 23.824], [9.234, 9.695, 22.296], [0.549, 0.579, 19.716], [7.636, 9.54, 18.204], [2.228, 8.258, 23.826], [7.483, 7.112, 23.405], [7.483, 0.606, 21.815], [3.983, 0.606, 21.813], [2.234, 4.444, 22.303], [5.734, 8.26, 23.832], [9.234, 5.818, 23.773], [7.844, 4.647, 14.593], [4.304, 2.384, 18.882], [2.294, 9.821, 20.157], [5.724, 8.669, 18.421], [2.524, 3.516, 18.579], [7.754, 0.505, 19.552], [9.014, 4.56, 20.117], [7.487, 3.332, 22.008], [3.983, 5.857, 21.818], [0.486, 5.849, 21.82], [7.209, 2.21, 18.584], [0.485, 3.323, 22.011], [3.983, 7.108, 23.404], [5.73, 0.568, 23.77], [2.232, 9.693, 22.294], [9.947, 3.241, 13.146], [0.483, 8.573, 22.001], [2.236, 5.816, 23.774], [5.735, 4.449, 22.299], [3.878, 7.751, 18.567], [3.789, 0.699, 19.776], [0.572, 3.935, 18.572], [5.733, 9.696, 22.3], [9.237, 4.446, 22.302], [7.381, 5.969, 19.637], [5.872, 7.335, 20.008], [7.367, 4.645, 17.956], [0.208, 5.791, 19.527], [2.337, 4.932, 20.123], [2.231, 3.005, 23.831], [2.494, 3.065, 16.516], [3.984, 3.331, 22.014], [9.018, 7.163, 19.546], [9.372, 9.96, 20.225], [4.135, 6.085, 19.718], [4.072, 10.289, 17.955], [9.232, 0.565, 23.768], [3.984, 8.58, 22.015], [0.483, 0.599, 21.816], [5.661, 4.28, 15.993], [9.534, 1.717, 19.095], [7.482, 5.858, 21.82], [1.269, 0.08, 17.938], [9.031, 7.692, 17.462], [9.234, 3.008, 23.828], [5.732, 5.818, 23.772], [9.632, 2.909, 16.274], [7.484, 1.862, 23.397], [2.056, 8.672, 17.884], [7.483, 8.58, 22.014], [2.232, 0.563, 23.767], [3.982, 1.858, 23.399], [9.076, 3.492, 18.192], [0.155, 8.559, 16.761], [1.297, 7.309, 19.026], [5.483, 1.702, 16.463], [5.236, 6.87, 15.042], [5.73, 10.184, 20.013], [2.967, 8.752, 13.424], [6.787, 5.973, 15.841], [2.087, 1.953, 19.867], [3.459, 0.674, 12.185], [4.046, 4.835, 18.138], [2.665, 7.994, 16.137], [5.503, 9.43, 16.204], [3.451, 0.279, 15.387], [1.059, 1.023, 15.839], [4.161, 8.493, 14.905], [9.733, 4.296, 14.856], [6.83, 7.062, 17.699], [6.329, 2.651, 14.218], [1.066, 5.128, 14.834], [0.901, 7.631, 14.522], [2.674, 3.918, 14.758], [9.728, 5.745, 17.629]]}, "structure_after_r2SCAN": {"cell_angstrom": [10.5, 10.5, 29.0], "elements": "O O O O O O Si O O O O Si O Si O O O O O O Si Si O O O Si O O Si Si O O Si O O O Si Si O O O Si O Si O Si O O O O O Si Si Si O O Si Si O Si O Si O Si O O O Si O O O Si O Hf Hf O O Hf O Hf Hf O O Hf O O Hf O O O O O Hf Hf Hf O O O O O O Hf O Hf O O O Hf O Hf O Hf Hf Hf O O Hf O O O O O O Hf O O O O O O O O Hf O O O Hf Hf O O Hf Hf O O O O O O Sn O Sr O O O O Sr Sn Sn O Sr O Sr Sn O", "tags": "01110010100100101010101110010100001011001011010001100111001001001101110112221122112222222111111122212222122211122111112121111222112112212122211111111111111111111111", "positions_angstrom": [[5.513, 0.102, 5.481], [9.721, 0.636, 9.795], [9.811, 8.873, 11.324], [6.238, 7.078, 10.183], [1.048, 9.253, 6.245], [4.401, 6.578, 8.369], [4.359, 3.383, 9.62], [0.268, 1.223, 5.44], [4.212, 4.083, 13.309], [9.171, 1.807, 7.426], [7.974, 6.078, 5.312], [5.169, 0.781, 16.072], [6.774, 4.021, 6.29], [9.333, 6.546, 8.054], [5.862, 0.798, 12.74], [2.059, 8.61, 8.558], [6.296, 8.892, 12.07], [5.366, 3.629, 8.372], [9.389, 6.756, 9.677], [2.837, 3.448, 8.932], [5.078, 7.715, 9.266], [8.251, 4.642, 6.09], [4.374, 4.74, 10.609], [8.04, 6.957, 11.988], [8.222, 0.289, 11.906], [6.03, 10.327, 8.495], [4.247, 4.987, 6.327], [6.415, 0.084, 10.042], [10.263, 1.562, 8.578], [2.466, 8.931, 10.073], [8.074, 7.434, 7.499], [4.642, 2.486, 6.073], [9.298, 1.867, 5.806], [9.106, 3.44, 5.368], [0.134, 0.848, 12.341], [2.879, 0.58, 5.98], [6.656, 10.45, 11.652], [1.472, 6.217, 11.256], [4.71, 0.629, 7.954], [7.489, 8.835, 5.385], [1.626, 2.854, 11.294], [4.408, 0.924, 6.364], [1.712, 7.73, 10.891], [0.65, 2.386, 12.506], [7.22, 0.104, 7.442], [4.209, 5.242, 12.096], [5.75, 8.758, 8.258], [9.016, 5.047, 7.48], [2.831, 7.26, 6.424], [2.687, 5.838, 12.29], [2.044, 10.315, 10.641], [1.318, 0.357, 6.36], [1.547, 7.996, 7.151], [1.515, 3.582, 9.816], [0.035, 6.394, 12.074], [1.3, 5.165, 10.085], [7.268, 7.373, 6.065], [4.265, 6.544, 6.747], [9.388, 6.703, 15.109], [5.257, 3.793, 6.759], [1.049, 0.831, 7.897], [6.474, 7.309, 11.764], [5.643, 7.14, 6.105], [7.098, 10.354, 5.83], [4.613, 2.189, 10.582], [4.051, 8.52, 10.211], [0.276, 7.023, 7.433], [9.677, 10.505, 11.272], [5.391, 6.278, 12.453], [0.185, 3.011, 9.146], [8.124, 0.929, 5.168], [9.407, 7.291, 11.206], [6.346, 5.136, 19.779], [1.126, 2.266, 23.042], [1.126, 7.521, 23.04], [6.379, 3.419, 23.463], [1.704, 2.291, 13.787], [6.321, 3.849, 17.527], [9.88, 8.671, 23.465], [9.877, 10.106, 21.936], [1.19, 0.884, 19.323], [8.139, 10.184, 17.732], [2.871, 8.668, 23.466], [8.126, 7.522, 23.045], [8.126, 1.017, 21.455], [4.625, 1.017, 21.453], [2.876, 4.855, 21.943], [6.377, 8.67, 23.472], [9.877, 6.228, 23.414], [7.971, 4.856, 13.953], [4.969, 2.763, 18.629], [2.923, 10.179, 19.827], [6.428, 9.108, 17.882], [3.146, 3.815, 18.302], [8.365, 0.944, 19.169], [9.675, 4.985, 19.809], [8.13, 3.743, 21.649], [4.626, 6.268, 21.458], [1.129, 6.26, 21.46], [7.898, 2.738, 18.368], [1.128, 3.734, 21.651], [4.626, 7.519, 23.044], [6.373, 0.979, 23.41], [2.875, 10.104, 21.935], [10.021, 3.454, 12.868], [1.126, 8.984, 21.642], [2.879, 6.226, 23.415], [6.378, 4.859, 21.939], [4.533, 8.153, 18.176], [4.449, 1.014, 19.404], [1.19, 4.15, 18.458], [6.376, 10.107, 21.941], [9.88, 4.857, 21.942], [8.071, 6.363, 19.324], [6.584, 7.716, 19.43], [7.995, 5.134, 17.65], [0.937, 6.085, 19.214], [2.972, 5.34, 19.792], [2.874, 3.416, 23.471], [2.891, 3.236, 16.359], [4.627, 3.742, 21.654], [9.697, 7.52, 18.989], [9.965, 10.392, 19.871], [4.786, 6.496, 19.337], [4.645, 10.666, 17.544], [9.875, 0.976, 23.409], [4.627, 8.99, 21.656], [1.126, 1.01, 21.457], [6.152, 4.75, 15.752], [10.242, 1.916, 18.33], [8.125, 6.269, 21.461], [1.858, 0.256, 17.573], [9.83, 7.663, 16.908], [9.877, 3.418, 23.468], [6.374, 6.228, 23.413], [9.931, 3.406, 15.873], [8.127, 2.273, 23.038], [2.773, 8.95, 17.358], [8.125, 8.99, 21.654], [2.875, 0.974, 23.407], [4.625, 2.269, 23.039], [9.709, 3.888, 17.825], [0.735, 8.839, 16.142], [1.922, 7.56, 18.414], [6.037, 2.138, 16.204], [6.276, 7.614, 14.406], [6.36, 10.548, 19.644], [3.527, 9.049, 13.022], [7.299, 6.31, 15.301], [2.726, 2.234, 19.502], [3.482, 0.868, 12.156], [4.632, 5.197, 17.828], [3.473, 8.309, 15.64], [6.106, 9.921, 15.77], [4.038, 0.746, 14.941], [0.659, 1.164, 15.826], [4.9, 9.012, 14.364], [9.88, 4.798, 14.393], [7.649, 7.636, 16.972], [6.478, 2.958, 13.834], [1.322, 5.318, 14.517], [1.664, 7.894, 13.999], [2.652, 3.886, 14.555], [10.552, 5.841, 17.284]]}, "run_times": ["melt and quench of 2 cells with the learned potential PET-MAD, 64 runs (164 atoms): 2,154 to 6,388 s each on 4 vCPUs (AMD EPYC, Intel Xeon).", "r²SCAN relaxation, 127 runs (164 atoms): 113 to 1,072 s each on 16 vCPUs (AMD EPYC, Intel Xeon).", "HSE06 single point, 3 runs (164 atoms): 432 to 1,224 s each on 16 vCPUs (AMD EPYC, Intel Xeon)."]}